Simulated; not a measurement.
{"formula": "Na4FeCl6F", "space_group": "F-43m", "property": "band gap", "method": {"name": "HSE06, without phonons or spin–orbit coupling", "program": "dft", "known_error": "In our tests on 44 magnetic insulators of 3d metals, HSE06 missed the measured gap, mostly an edge of absorption, by 0.7 eV on average, and was usually too wide."}, "notes": ["Whether the gap is direct is judged in the zone of the magnetic cell, which is twice as large as the crystal's primitive cell and folds its bands.", "Excitations within a partly filled d shell can absorb light far below this gap.", "The remaining notes are on the crystal's structure and ground state.", "r²SCAN+U+rVV10 can choose the wrong magnetic order, or give one to a crystal that really has none."], "values": {"band_gap_eV": 3.22, "gap_type": "direct", "least_direct_gap_eV": 3.22, "sizes_of_the_largest_moments_within_atomic_spheres_μB": {"Fe": 4.15}}, "structure": {"cell": {"a": 11}, "sites": [["Na", "16e", 0.3619, 0.3619, 0.3619], ["Fe", "4a", 0, 0, 0], ["Cl", "24f", 0.2189, 0, 0], ["F", "4c", 0.25, 0.25, 0.25]], "relaxed_in": "r²SCAN+U+rVV10 (U = 2.5 eV on Fe)", "starting_structure": "a calculated one, made by putting other elements into a structure from the Materials Project or the Crystallography Open Database and relaxing it with the learned potential PET-OMat"}, "ground_state": {"method": "r²SCAN+U+rVV10", "program": "dft", "energy_above_hull_meV_per_atom": 155, "band_gap_eV": 2.42, "magnetic_order": "antiferromagnetic"}, "run_times": {"this_property": ["HSE06 single point with band energies (24 atoms, 18 k-points, bands at 5 k-points, spin-polarised): 53 s on 32 vCPUs (AMD EPYC)."]}}